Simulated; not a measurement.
{"formula": "Ba2ZnAsP", "space_group": "Pmmn", "property": "Bader charges", "method": {"name": "r²SCAN+rVV10, with Bader's analysis of the density", "program": "our DFT code", "known_error": "In our tests on over 100 crystals, our DFT code's and VASP's mean charges of an element differed by 0.01 e in the median, and by about 0.3 e at most, in perchlorates, where our DFT code's match a calculation with all the electrons."}, "notes": ["A Bader charge is not an oxidation state: in a salt it's usually smaller, and in an alloy it also counts how the atoms share the space.", "Our own script averages the atoms' charges, and gives any maximum of the density on a bond between two like atoms of a non-metal or metalloid to those atoms."], "caution": "The crystal's structure or ground state is in some doubt; see the notes after the results.", "values": {"mean_charges_e": {"Ba": 1.32, "Zn": 0.34, "As": -1.55, "P": -1.44}, "mean_basin_volumes_Å3": {"Ba": 28.2, "Zn": 17.6, "As": 39.0, "P": 34.5}}, "structure": {"origin_choice": 2, "cell": {"a": 4.303, "b": 8.47, "c": 8.092}, "sites": [["Ba", "4e", 0.25, 0.0188, 0.2283], ["Zn", "2a", 0.25, 0.25, 0.5916], ["As", "2a", 0.25, 0.25, 0.8921], ["P", "2b", 0.25, 0.75, 0.5544]], "relaxed_in": "r²SCAN+rVV10", "starting_structure": "a calculated one from the Alexandria database"}, "ground_state": {"method": "r²SCAN+rVV10", "program": "our DFT code", "energy_above_hull_meV_per_atom": 33, "magnetic_order": "none"}, "notes_on_the_results": {"notes": ["The remaining notes are on the crystal's structure and ground state.", "In r²SCAN+rVV10, a gap as narrow as this crystal's is often half the real one, or less."]}, "run_times": {"this_property": ["Our DFT code, r²SCAN+rVV10 single point with Bader charges (10 atoms, 144 k-points): 22 s on 4 vCPUs (AMD EPYC)."]}}